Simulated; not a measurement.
{"series": "interstitial H beside site 267 in a stack of Si₃N₄ on the polar faces of Al₀.₂₅Ga₀.₇₅N, and in stacks of the same bonding, by the channel's share of Al", "what_changes": "the channel's share of Al", "about": "These values are gathered from the members' own records, and the series may have further members that aren't given here. A pair of members is compared in the methods that have both. The methods disagree on it if two put it in opposite orders, each by more than any stated margin, and it's otherwise too close to tell if one is within that margin. Signs are counted likewise. A percentage is null where the mean size is within the margin. Agreement between methods doesn't show that they're right.", "quantities": [{"quantity": "the formation energy of charge +1, in eV, with atoms exchanged with their elements and the Fermi level at the valence edge that each member names", "methods_and_checks": ["Plane-wave PAW DFT, with waves that fade out about a cutoff of 510 eV and end at 561, the one k-point (¼, ¼, ¼) and 0.01 eV of Gaussian smearing. The meta-GGA r²SCAN and the screened hybrid HSE06 each relaxed all the atoms, at a fixed lattice. Each cell is a periodic stack of 200 to 350 atoms or so, and a charge's images are corrected for in a model of layered dielectrics. Each charge has the lowest form that a search found near that site with the charge kept at the defect. Where a level lies outside the stack's gap, one of its charges is only metastable, and may lie several eV over a form that gives its carrier to the bands. A layer's band edges are calculated apart, in the same functional on a k-mesh, and lined up by the potential at its inner atoms. They are the bulk material's, and lack a thin layer's confinement, though a monolayer's are those of the lone sheet. A crystal's have r²SCAN's shift from spin–orbit coupling, which nothing else has, and a glass's lie in the tails of its bands. Against 10 measured levels of dangling bonds at Si and SiC under SiO₂, HSE06 was 0.58 eV off on average (28% of the gap). That failed our check, as it did no better between like cases than predicting no change. On Si its +1/0 levels were on average 0.31 eV too low (28%), and its 0/−1 levels 0.13 eV too high (12%). On SiC those of a C adatom over a second-layer C, which may not be the measured centre, were 2.01 eV too high (62%). On the hollow site, which was tried afterwards, its +1/0 level was 0.43 eV too low (13%), and its 0/−1 level 0.92 eV too high (28%). Against 46 measured levels of main-group defects in bulk crystals, placed in the middle of such stacks' channels, HSE06 gave a value for 43, and was 0.13 eV off on average (7% of the gap). That missed our marks, but beat predicting no change between like cases. Against 24 measured levels of transition metals placed likewise, HSE06 was 0.18 eV off on average (13% of the gap). That passed our check. Against 9 measured levels in insulators, which are less surely assigned, HSE06 gave a value for 7, and was 0.54 eV off on average (8% of the insulator's calculated gap), mostly too low. That missed our marks, but beat predicting no change between like cases. Against 36 measured valence offsets at insulators, HSE06 was 0.73 eV off on average (36% of their size), mostly too low. That missed our marks, but beat predicting no change between like cases. HSE06's isotropic hyperfine couplings were a median of 22% from 9 measured ones. That missed our marks, but beat predicting no change between like cases."], "members": [{"member": "0%: interstitial H, 4.7 Å into the amorphous Si₃N₄ from interface 2, the N face, (000-1), of GaN under Si₃N₄ (started beside N267), from the valence edge of GaN", "HSE06": -3.04, "HISS": -3.47, "r²SCAN": -2.43}, {"member": "25%: interstitial H, 4.7 Å into the amorphous Si₃N₄ from interface 2, the N face, (000-1), of Al₀.₂₅Ga₀.₇₅N under Si₃N₄ (started beside N267), from the valence edge of Al₀.₂₅Ga₀.₇₅N", "note": "In charge −1 the atoms ended in different forms in HSE06 and r²SCAN, so part of their difference is one of structure. In HSE06's charge 0 the stack has rebonded well beyond the defect, and an atom over 5 Å away has moved by over 1 Å. Its energy and levels include that rearrangement. A cell of twice the area moves HSE06's energy of charge 0 by +0.31 eV and −1 by -0.62 eV, so the values aren't converged to better than that. In a cell of twice the area, charge −1 relaxed to other bonds, which is part of its change there.", "HSE06": -3.3, "HISS": -3.75, "r²SCAN": -2.67}], "agreement": {"margin": 0.05, "all methods": {"on_each_member's_sign": {"agree": 2, "disagree": 0}, "on_each_pair's_order": {"agree": 1, "disagree": 0}}, "HISS against HSE06": {"on_each_member's_sign": {"agree": 2, "disagree": 0}, "on_each_pair's_order": {"agree": 1, "disagree": 0}, "mean_difference": -0.44, "mean_absolute_difference_as_percent_of_the_mean_size": 13.9, "mean_absolute_difference_in_changes_between_members_as_percent_of_their_mean_size": 7.7}, "r²SCAN against HSE06": {"on_each_member's_sign": {"agree": 2, "disagree": 0}, "on_each_pair's_order": {"agree": 1, "disagree": 0}, "mean_difference": 0.62, "mean_absolute_difference_as_percent_of_the_mean_size": 19.6, "mean_absolute_difference_in_changes_between_members_as_percent_of_their_mean_size": 7.7}}}, {"quantity": "the formation energy of charge −1, in eV, with atoms exchanged with their elements and the Fermi level at the valence edge that each member names", "methods_and_checks": ["Plane-wave PAW DFT, with waves that fade out about a cutoff of 510 eV and end at 561, the one k-point (¼, ¼, ¼) and 0.01 eV of Gaussian smearing. The meta-GGA r²SCAN and the screened hybrid HSE06 each relaxed all the atoms, at a fixed lattice. Each cell is a periodic stack of 200 to 350 atoms or so, and a charge's images are corrected for in a model of layered dielectrics. Each charge has the lowest form that a search found near that site with the charge kept at the defect. Where a level lies outside the stack's gap, one of its charges is only metastable, and may lie several eV over a form that gives its carrier to the bands. A layer's band edges are calculated apart, in the same functional on a k-mesh, and lined up by the potential at its inner atoms. They are the bulk material's, and lack a thin layer's confinement, though a monolayer's are those of the lone sheet. A crystal's have r²SCAN's shift from spin–orbit coupling, which nothing else has, and a glass's lie in the tails of its bands. Against 10 measured levels of dangling bonds at Si and SiC under SiO₂, HSE06 was 0.58 eV off on average (28% of the gap). That failed our check, as it did no better between like cases than predicting no change. On Si its +1/0 levels were on average 0.31 eV too low (28%), and its 0/−1 levels 0.13 eV too high (12%). On SiC those of a C adatom over a second-layer C, which may not be the measured centre, were 2.01 eV too high (62%). On the hollow site, which was tried afterwards, its +1/0 level was 0.43 eV too low (13%), and its 0/−1 level 0.92 eV too high (28%). Against 46 measured levels of main-group defects in bulk crystals, placed in the middle of such stacks' channels, HSE06 gave a value for 43, and was 0.13 eV off on average (7% of the gap). That missed our marks, but beat predicting no change between like cases. Against 24 measured levels of transition metals placed likewise, HSE06 was 0.18 eV off on average (13% of the gap). That passed our check. Against 9 measured levels in insulators, which are less surely assigned, HSE06 gave a value for 7, and was 0.54 eV off on average (8% of the insulator's calculated gap), mostly too low. That missed our marks, but beat predicting no change between like cases. Against 36 measured valence offsets at insulators, HSE06 was 0.73 eV off on average (36% of their size), mostly too low. That missed our marks, but beat predicting no change between like cases. HSE06's isotropic hyperfine couplings were a median of 22% from 9 measured ones. That missed our marks, but beat predicting no change between like cases."], "members": [{"member": "0%: interstitial H, 5.3 Å into the amorphous Si₃N₄ from interface 2, the N face, (000-1), of GaN under Si₃N₄ (started beside N267), from the valence edge of GaN", "HSE06": 3.25, "HISS": 3.6, "r²SCAN": 2.6}, {"member": "25%: interstitial H, 5.4 Å into the amorphous Si₃N₄ from interface 2, the N face, (000-1), of Al₀.₂₅Ga₀.₇₅N under Si₃N₄ (started beside N267), from the valence edge of Al₀.₂₅Ga₀.₇₅N", "note": "In charge −1 the atoms ended in different forms in HSE06 and r²SCAN, so part of their difference is one of structure. In HSE06's charge 0 the stack has rebonded well beyond the defect, and an atom over 5 Å away has moved by over 1 Å. Its energy and levels include that rearrangement. A cell of twice the area moves HSE06's energy of charge 0 by +0.31 eV and −1 by -0.62 eV, so the values aren't converged to better than that. In a cell of twice the area, charge −1 relaxed to other bonds, which is part of its change there.", "HSE06": 3.43, "HISS": 3.79, "r²SCAN": 2.8}], "agreement": {"margin": 0.05, "all methods": {"on_each_member's_sign": {"agree": 2, "disagree": 0}, "on_each_pair's_order": {"agree": 1, "disagree": 0}}, "HISS against HSE06": {"on_each_member's_sign": {"agree": 2, "disagree": 0}, "on_each_pair's_order": {"agree": 1, "disagree": 0}, "mean_difference": 0.355, "mean_absolute_difference_as_percent_of_the_mean_size": 10.6, "mean_absolute_difference_in_changes_between_members_as_percent_of_their_mean_size": 5.6}, "r²SCAN against HSE06": {"on_each_member's_sign": {"agree": 2, "disagree": 0}, "on_each_pair's_order": {"agree": 1, "disagree": 0}, "mean_difference": -0.64, "mean_absolute_difference_as_percent_of_the_mean_size": 19.2, "mean_absolute_difference_in_changes_between_members_as_percent_of_their_mean_size": 11.1}}}, {"quantity": "the level +1/−1, in eV over the valence edge that each member names", "methods_and_checks": ["Plane-wave PAW DFT, with waves that fade out about a cutoff of 510 eV and end at 561, the one k-point (¼, ¼, ¼) and 0.01 eV of Gaussian smearing. The meta-GGA r²SCAN and the screened hybrid HSE06 each relaxed all the atoms, at a fixed lattice. Each cell is a periodic stack of 200 to 350 atoms or so, and a charge's images are corrected for in a model of layered dielectrics. Each charge has the lowest form that a search found near that site with the charge kept at the defect. Where a level lies outside the stack's gap, one of its charges is only metastable, and may lie several eV over a form that gives its carrier to the bands. A layer's band edges are calculated apart, in the same functional on a k-mesh, and lined up by the potential at its inner atoms. They are the bulk material's, and lack a thin layer's confinement, though a monolayer's are those of the lone sheet. A crystal's have r²SCAN's shift from spin–orbit coupling, which nothing else has, and a glass's lie in the tails of its bands. Against 10 measured levels of dangling bonds at Si and SiC under SiO₂, HSE06 was 0.58 eV off on average (28% of the gap). That failed our check, as it did no better between like cases than predicting no change. On Si its +1/0 levels were on average 0.31 eV too low (28%), and its 0/−1 levels 0.13 eV too high (12%). On SiC those of a C adatom over a second-layer C, which may not be the measured centre, were 2.01 eV too high (62%). On the hollow site, which was tried afterwards, its +1/0 level was 0.43 eV too low (13%), and its 0/−1 level 0.92 eV too high (28%). Against 46 measured levels of main-group defects in bulk crystals, placed in the middle of such stacks' channels, HSE06 gave a value for 43, and was 0.13 eV off on average (7% of the gap). That missed our marks, but beat predicting no change between like cases. Against 24 measured levels of transition metals placed likewise, HSE06 was 0.18 eV off on average (13% of the gap). That passed our check. Against 9 measured levels in insulators, which are less surely assigned, HSE06 gave a value for 7, and was 0.54 eV off on average (8% of the insulator's calculated gap), mostly too low. That missed our marks, but beat predicting no change between like cases. Against 36 measured valence offsets at insulators, HSE06 was 0.73 eV off on average (36% of their size), mostly too low. That missed our marks, but beat predicting no change between like cases. HSE06's isotropic hyperfine couplings were a median of 22% from 9 measured ones. That missed our marks, but beat predicting no change between like cases."], "members": [{"member": "0%: interstitial H, in charge +1, 4.7 Å into the amorphous Si₃N₄ from interface 2, the N face, (000-1), of GaN under Si₃N₄; in charge −1, 5.3 Å into the amorphous Si₃N₄ from interface 2, the N face, (000-1), of GaN under Si₃N₄ (started beside N267), from the valence edge of GaN", "HSE06": 3.15, "HISS": 3.54, "TASK": 2.73, "r²SCAN": 2.52}, {"member": "25%: interstitial H, in charge +1, 4.7 Å into the amorphous Si₃N₄ from interface 2, the N face, (000-1), of Al₀.₂₅Ga₀.₇₅N under Si₃N₄; in charge −1, 5.4 Å into the amorphous Si₃N₄ from interface 2, the N face, (000-1), of Al₀.₂₅Ga₀.₇₅N under Si₃N₄ (started beside N267), from the valence edge of Al₀.₂₅Ga₀.₇₅N", "note": "In charge −1 the atoms ended in different forms in HSE06 and r²SCAN, so part of their difference is one of structure. In HSE06's charge 0 the stack has rebonded well beyond the defect, and an atom over 5 Å away has moved by over 1 Å. Its energy and levels include that rearrangement. A cell of twice the area moves HSE06's energy of charge 0 by +0.31 eV and −1 by -0.62 eV, so the values aren't converged to better than that. In a cell of twice the area, charge −1 relaxed to other bonds, which is part of its change there.", "HSE06": 3.36, "HISS": 3.77, "TASK": 2.96, "r²SCAN": 2.73}], "agreement": {"margin": 0.05, "HISS against HSE06": {"on_each_member's_sign": {"agree": 2, "disagree": 0}, "on_each_pair's_order": {"agree": 1, "disagree": 0}, "mean_difference": 0.4, "mean_absolute_difference_as_percent_of_the_mean_size": 12.3, "mean_absolute_difference_in_changes_between_members_as_percent_of_their_mean_size": 9.5}, "TASK against HSE06": {"on_each_member's_sign": {"agree": 2, "disagree": 0}, "on_each_pair's_order": {"agree": 1, "disagree": 0}, "mean_difference": -0.41, "mean_absolute_difference_as_percent_of_the_mean_size": 12.6, "mean_absolute_difference_in_changes_between_members_as_percent_of_their_mean_size": 9.5}, "r²SCAN against HSE06": {"on_each_member's_sign": {"agree": 2, "disagree": 0}, "on_each_pair's_order": {"agree": 1, "disagree": 0}, "mean_difference": -0.63, "mean_absolute_difference_as_percent_of_the_mean_size": 19.4, "mean_absolute_difference_in_changes_between_members_as_percent_of_their_mean_size": 0.0}}}]}